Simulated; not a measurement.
{"material": "amorphous Si₈₁K₁₃Ti₆ oxide", "nominal_atomic_percent": {"K": 4.63, "O": 64.35, "Si": 28.88, "Ti": 2.14}, "how_its_cells_were_made": "The learned potential PET-MAD-S 1.6 cooled 6 melts of about 100 atoms (starting temperature 4100 to 4500 K) at 90 to 98 K/ps, with its pressure corrected to DFT's, to 45% of their starting temperature, and then to 300 K in a few ps. VASP, in r²SCAN+rVV10 without spin, then relaxed each glass's atoms and volume at 0 K. Springs kept the hot anions from pairing. So fast a quench leaves more disorder than a real glass has, and the composition may really crystallise or unmix.", "cell": "Number 2 of 6. One cell's values scatter about the glass's.", "atoms_in_the_cell": {"K": 6, "O": 65, "Si": 29, "Ti": 2}, "structure": {"method": "A learned potential's quench, last relaxed in r²SCAN+rVV10 by our DFT code.", "cubic_cell_side_angstrom": 11.629, "positions_angstrom": {"K": [[0.72, 9.85, 2.59], [5.66, 9.54, 4.44], [2.66, 10.31, 6.78], [10.52, 1.69, 10.4], [7.85, 11.41, 11.59], [8.44, 4.57, 9.25]], "O": [[4.87, 10.43, 0.37], [5.63, 3.82, 0.12], [0.01, 3.44, 3.22], [4.05, 0.74, 1.98], [10.66, 0.78, 3.02], [10.3, 9.61, 7.14], [6.27, 5.8, 3.12], [9.47, 3.79, 6.19], [7.96, 1.67, 6.32], [9.8, 7.78, 9.07], [2.73, 6.2, 6.23], [10.29, 5.07, 1.35], [11.19, 2.45, 7.36], [10.67, 10.73, 0.46], [6.9, 2.1, 1.87], [8.18, 0.59, 3.65], [5.51, 10.15, 6.96], [3.73, 5.53, 1.0], [7.26, 4.92, 5.44], [8.37, 3.2, 3.79], [9.07, 2.01, 8.33], [1.54, 1.24, 2.72], [0.61, 9.56, 5.28], [1.93, 2.4, 8.16], [3.14, 3.18, 1.93], [4.18, 2.9, 9.25], [11.42, 2.56, 1.05], [2.63, 5.3, 3.43], [9.79, 10.42, 4.61], [3.58, 9.85, 2.74], [2.38, 1.53, 10.64], [10.81, 7.25, 2.72], [1.91, 4.08, 10.2], [4.4, 7.55, 8.21], [7.0, 0.22, 8.48], [0.17, 8.72, 10.5], [6.05, 1.96, 4.34], [3.88, 8.37, 10.63], [9.46, 5.55, 4.2], [7.87, 9.38, 8.14], [0.27, 6.13, 4.86], [2.34, 10.97, 0.58], [5.88, 9.89, 9.66], [3.38, 10.83, 9.81], [8.37, 6.91, 1.96], [7.97, 2.55, 11.1], [6.58, 2.84, 8.31], [0.75, 11.21, 10.07], [6.16, 6.38, 0.6], [11.54, 6.0, 10.09], [3.48, 2.01, 4.27], [4.83, 4.26, 4.74], [4.94, 4.8, 7.59], [10.21, 1.24, 5.49], [2.3, 6.57, 9.37], [0.77, 4.77, 7.99], [1.5, 3.6, 5.8], [4.66, 5.84, 10.22], [9.91, 10.34, 9.6], [10.0, 7.31, 0.07], [7.76, 4.47, 1.35], [5.42, 6.76, 5.41], [10.02, 7.95, 5.18], [4.63, 2.39, 6.6], [1.22, 4.89, 1.28]], "Si": [[5.96, 5.43, 4.65], [7.1, 3.16, 0.62], [10.82, 7.45, 10.31], [7.15, 5.89, 1.78], [11.17, 10.25, 10.69], [2.61, 2.72, 9.59], [7.54, 1.59, 7.87], [11.51, 4.09, 1.69], [10.71, 9.42, 5.56], [3.08, 1.77, 2.71], [10.54, 6.75, 4.28], [3.72, 10.81, 1.52], [9.44, 9.28, 8.45], [4.53, 9.87, 10.51], [4.77, 2.65, 5.0], [9.9, 6.64, 1.52], [7.37, 1.97, 3.42], [0.08, 1.89, 2.57], [9.68, 0.35, 4.26], [2.7, 4.73, 1.93], [5.04, 5.33, 0.07], [2.2, 11.54, 10.7], [8.68, 4.33, 4.91], [3.81, 7.1, 9.66], [6.49, 10.29, 8.17], [5.06, 3.22, 7.93], [0.89, 3.28, 7.27], [1.24, 5.36, 9.42], [9.64, 2.21, 6.7]], "Ti": [[4.38, 6.35, 6.86], [1.78, 5.23, 5.03]]}}, "density": {"method": "The volume that VASP's r²SCAN+rVV10 gave after the learned potential's quench.", "known_error": "It was 4% from the measured density (root mean square) in 45 oxide glasses and dense films.", "g_per_cm3": 2.31}, "thermal_conductivity": {"method": "Calculated by the harmonic theory of Allen and Feldman, in r²SCAN+rVV10 without spin, by our plane-wave PAW DFT code. That relaxed the cell's atoms again at its volume, to 0.003 eV/Å, and found its force constants by perturbation theory, at 500 eV and Γ. They were interpolated to 4×4×4 wavevectors, with the long-ranged forces of the Born charges. A mode's diffusivity sums its couplings to the others by the heat flux, and we gave that sum's delta function a Gaussian's standard deviation of 1.4 meV, which is four spacings of the lower half of the modes. The modes have Bose–Einstein statistics, and the structure is frozen at every temperature. Anharmonicity, the long free paths of sound waves, any electrons' heat and a film's interfaces are left out.", "known_error": "It usually reads low, and it failed its check on films. For about 55 bulk oxide glasses at room temperature, it gave a median 0.8 of the measured value, and 0.65 to 1.1 for eight in ten. About a quarter of those were measured as diffusivities, which we multiplied by our own heat capacities. For 19 oxide and nitride films the median was 0.8 too, but that range was 0.5 to 1.6, and it predicted the changes between one laboratory's films no better than assuming none. In–Zn and In–Ga–Zn oxides read 0.45 to 0.75, and no oxide of Hf or Zr could be checked. Other temperatures are nearly unchecked, and the cold values can be much lower still, as Si₃N₄'s was at 100 K.", "at_300_k_w_per_m_k": 0.769, "along_x_y_and_z_at_300_k_w_per_m_k": [0.885, 0.718, 0.706], "by_temperature_w_per_m_k": {"100 K": 0.411, "150 K": 0.55, "200 K": 0.646, "250 K": 0.716, "300 K": 0.769, "400 K": 0.844, "500 K": 0.892, "600 K": 0.924}}, "dielectric_response": {"method": "Perturbation theory in r²SCAN+rVV10 by our DFT code, on a shifted 2×2×2 mesh, with the ions' part from the harmonic modes at Γ. One soft mode can dominate that part in a cell.", "known_error": "These weren't themselves checked against measurements. In 356 oxide cells both constants were a median 2% above those of a method in VASP, whose static constant erred by about 25% against measured oxides. That one was 1.6 to 1.8 times too high for five of nine films with much La or Zr, and only 0.4 to 0.6 of the four highest measured constants, those of Nb₂O₅, SrTa₂O₆, LaLuO₃ and a bismuth borate.", "electronic_dielectric_constant": 2.25, "static_dielectric_constant": 5.83, "mean_born_charges_e": {"K": 1.2, "O": -1.63, "Si": 3.14, "Ti": 3.71}}, "run_times": ["r²SCAN+rVV10 relaxation, perturbation theory with a field and Allen–Feldman sums in our DFT code (102 atoms): 378 s on 16 vCPUs (AMD EPYC)."]}